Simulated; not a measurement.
{"formula": "Ca2ZnSn", "space_group": "Fm-3m", "property": "plasma frequency and Fermi velocity", "method": {"name": "r²SCAN", "program": "The DFT code and BoltzTraP2 26.3.1", "known_error": "In our tests on 28 metals, its plasma frequencies missed the measured ones by 13% in the median and were mostly too high, most of all in the magnets Fe and FeSn, at 1.7 and 2.6 times the measured."}, "notes": ["BoltzTraP2 interpolated the bands from 1059 irreducible k-points. The sums over the Fermi surface are at 300 K, without spin–orbit coupling. The plasma frequency is Drude's, unscreened. All electrons are taken to have one mean free path λ, which isn't calculated. Correlations that make electrons heavier are left out."], "caution": "The crystal's structure or ground state is in some doubt; see the notes after the results.", "structure": {"cell": {"a": 7.517}, "sites": [["Ca", "8c", 0.25, 0.25, 0.25], ["Zn", "4a", 0, 0, 0], ["Sn", "4b", 0.5, 0.5, 0.5]], "relaxed_in": "r²SCAN", "starting_structure": "a calculated one from the Materials Project"}, "values": {"plasma_frequency_eV": 1.79, "rms_fermi_velocity_1e5_m_per_s": 4.2, "resistivity_times_mean_free_path_1e-16_ohm_m2": 75.9}, "ground_state": {"method": "r²SCAN", "program": "dft", "energy_above_hull_meV_per_atom": 65, "magnetic_order": "none"}, "notes_on_the_results": {"notes": ["On their own k-mesh, these sums have 0.19 states per eV and atom at the Fermi level.", "The remaining notes are on the crystal's structure and ground state.", "The ground state's bands, in r²SCAN, touch or overlap only slightly, and that functional can close a real gap."]}, "run_times": {"this_property": ["r²SCAN single point with band energies, 8 runs (4 atoms, 432 k-points): from 7 s (bands at 35 k-points) to 19 s (bands at 455 k-points) on 4 vCPUs (AMD EPYC), summing to 1.8 min.", "r²SCAN single point with band energies (4 atoms, 432 k-points, bands at 1,059 k-points): 10 s on 16 vCPUs (AMD EPYC).", "BoltzTraP2, band interpolation and Boltzmann transport, 5 runs (4 atoms): from 7 s (3 bands, 73 irreducible k-points) to 18 s (4 bands, 1,059 irreducible k-points) on 4 vCPUs (AMD EPYC), summing to 49 s.", "Together these used 13 vCPU-minutes."]}}